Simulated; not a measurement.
{"formula": "ScRu2Sn", "space_group": "P4/mmm", "property": "relaxed structure and formation energy", "method": {"name": "r²SCAN", "program": "dft", "known_error": "On alloys and other crystals with few anions or none in our tests, it missed measured formation enthalpies by 0.05 eV per atom and volumes by 1.5% on average. Its competing phases and elements may have used any of our builds. Put on one zero, their energies agreed within 0.13 meV per atom in nine of ten, but about one magnetic run in fifty ended in another state."}, "notes": ["A learned potential took the relaxation's first steps, and DFT finished it. No distortion of lower symmetry was looked for, except any that an order of spins or orbitals brings, so the crystal may be unstable against one.", "The values with spin–orbit coupling rest on a further run, with no atom moved. All the others leave it out.", "The hull is built from a list of measured and predicted phases of these elements, in the same method. Most of those were relaxed by a learned potential and then loosely by DFT, which in a few left the potential's cell as it was.", "In our tests the cohesive energies of 22 transition metals missed by 0.4 eV per atom on average, and a compound carries its elements' errors in proportion.", "The states at the Fermi level are averaged over about 0.1 eV.", "The formation energy is relative to hcp Sc (ferromagnetic in r²SCAN, unlike the real metal; the moments lower that metal by about 40 meV per Sc atom), hcp Ru and grey Sn.", "r²SCAN puts grey tin, the reference for Sn, about 0.1 eV per atom too far below white tin, the metal (against the real difference in Mehl et al., arXiv:2010.07168). So a metal's formation energy can be about 0.1 eV too high for each Sn atom, as our fit to measured intermetallics also finds, with a wide scatter. That changes its energy above the hull only where elemental Sn is a competing phase."], "structure": {"cell": {"a": 3.225, "c": 6.3}, "sites": [["Sc", "1a", 0, 0, 0], ["Ru", "2h", 0.5, 0.5, 0.2576], ["Sn", "1b", 0, 0, 0.5]], "relaxed_in": "r²SCAN", "before_relaxation": {"source": "a calculated one from the Open Quantum Materials Database", "space_group": "P4/mmm", "cell": {"a": 3.25, "c": 6.327}, "sites": [["Sc", "1a", 0, 0, 0], ["Ru", "2h", 0.5, 0.5, 0.2565], ["Sn", "1b", 0, 0, 0.5]]}}, "values": {"formation_energy_eV_per_atom": -0.445, "energy_above_hull_meV_per_atom": 90, "cohesive_energy_eV_per_atom": 5.41, "band_gap_eV": 0.0, "states_at_fermi_level_per_eV_per_atom": 0.46, "unenhanced_sommerfeld_coefficient_mJ_per_K2_per_mol_of_atoms": 1.09, "density_g_per_cm3": 9.27, "volume_Å3_per_atom": 16.38, "magnetic_order": "none", "formation_energy_with_spin_orbit_eV_per_atom": -0.441, "band_gap_with_spin_orbit_eV": 0.0, "states_at_fermi_level_with_spin_orbit_per_eV_per_atom": 0.48, "dimensions_of_bonding": 3, "is_polar": false, "nearest_neighbours_Å": {"Ru–Sn": 2.74, "Sc–Ru": 2.8}, "neighbours": {"Sc": "8 Ru at 2.80 Å, 2 Sn at 3.15 Å and 4 Sc at 3.22 Å", "Ru": "4 Sn at 2.74 Å, 4 Sc at 2.80 Å and 6 Ru (1 at 3.06, 4 at 3.22 and 1 at 3.25 Å)", "Sn": "8 Ru at 2.74 Å, 2 Sc at 3.15 Å and 4 Sn at 3.22 Å"}, "lowest_mixture_of_other_formulas": [{"formula": "ScRu3Sn2", "space_group": "P-3m1", "share_of_atoms": 0.5, "formation_energy_eV_per_atom": -0.445, "structure_is_by_analogy": true}, {"formula": "Sc2Ru3Sn", "space_group": "P-3m1", "share_of_atoms": 0.5, "formation_energy_eV_per_atom": -0.555, "structure_is_by_analogy": true}], "energy_above_that_mixture_meV_per_atom": 55}, "notes_on_the_results": {"notes": ["The crystal lies 90 meV per atom above another structure of this formula, one from the Materials Project in space group Fm-3m. That structure has a formation energy of −0.535 eV per atom and 16.2 Å³ per atom, and is listed with 4 atoms in its primitive cell. On its own mesh of k-points, that structure's gap is zero in r²SCAN.", "No lower state came from starting with parallel spins."]}, "run_times": {"relaxation_and_ground_state": ["The learned potential PET-MAD, first guess at the structure, which DFT may not use (4 atoms): 9 s on 4 vCPUs (Intel Xeon).", "r²SCAN single point, 4 runs (4 atoms): from 6 s (486 k-points, light settings) to 16 s (486 k-points, spin-polarised, light settings) on 4 vCPUs (Intel Xeon), summing to 38 s.", "r²SCAN relaxation (4 atoms, 512 k-points, 5 steps): 22 s on 4 vCPUs (Intel Xeon).", "r²SCAN relaxation (4 atoms, 3,150 k-points, 6 steps): 13 s on 16 vCPUs (Intel Xeon).", "r²SCAN single point with band energies (4 atoms, 648 k-points, bands at 306 k-points): 12 s on 4 vCPUs (Intel Xeon).", "r²SCAN single point with density of states (4 atoms, 2,250 k-points): 18 s on 4 vCPUs (Intel Xeon).", "r²SCAN+SOC single point with density of states (4 atoms, 2,250 k-points): 9 s on 16 vCPUs (AMD EPYC).", "Together these used 12 vCPU-minutes."]}}